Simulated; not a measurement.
{"formula": "Li4CaB10O16(OH)4", "space_group": "Pnc2", "property": "elastic stiffness", "method": {"name": "r²SCAN, from the stresses under strains of about 1% with the atoms relaxed, at 0 K", "program": "dft", "known_error": "In our tests of r²SCAN on semiconductors and insulators without moments, the bulk modulus was typically 6% from the measured one (167 crystals), and the shear modulus 4%, mostly too high (57)."}, "notes": ["The constants are the independent ones, in Voigt's notation, with x along a and y in the plane of a and b.", "The first three moduli are a polycrystal's, as Hill's means of Reuss's and Voigt's bounds, and they give the sound speeds and the Debye temperature. The hydrostatic bulk modulus is a single crystal's, in the limit of zero pressure. The minimum conductivity is Cahill's estimate of what vibrations alone would carry in the same solid fully disordered, at high temperature, and isn't the crystal's.", "An elastically stable crystal can still have unstable vibrations.", "The remaining notes are on the crystal's structure and ground state.", "The gap in r²SCAN is typically 20 to 30% too narrow, by our tests."], "values": {"bulk_modulus_GPa": 67.5, "shear_modulus_GPa": 42.3, "young_modulus_GPa": 105, "poisson_ratio": 0.24, "elastically_stable": true, "elastic_constants_GPa": {"C11": 150, "C12": 34.5, "C13": 44.6, "C22": 163, "C23": 32.5, "C33": 89.5, "C44": 24.5, "C55": 35.7, "C66": 72.3}, "density_g_per_cm3": 2.44, "hydrostatic_bulk_modulus_GPa": 65.4, "bulk_modulus_bounds_GPa": [65.4, 69.6], "shear_modulus_bounds_GPa": [38.7, 45.9], "universal_anisotropy_index": 1.0, "bulk_over_shear_modulus": 1.59, "young_moduli_along_x_y_z_GPa": [126, 149, 73.1], "linear_compressibilities_along_x_y_z_per_TPa": [3.37, 3.8, 8.11], "longitudinal_sound_speed_km_per_s": 7.12, "transverse_sound_speed_km_per_s": 4.16, "mean_sound_speed_km_per_s": 4.62, "debye_temperature_K": 668, "minimum_lattice_thermal_conductivity_W_per_m_K": 2.0}, "structure": {"cell": {"a": 8.284, "b": 8.793, "c": 9.335}, "sites": [["Li", "4c", 0.1767, 0.057, 0], ["Li", "4c", 0.3246, 0.5464, 0.1907], ["Ca", "2a", 0, 0, 0.372], ["H", "4c", 0.3194, 0.1211, 0.3649], ["H", "4c", 0.3147, 0.6475, 0.7686], ["B", "2a", 0, 0, 0.7206], ["B", "2b", 0.5, 0, 0.9676], ["B", "4c", 0.0714, 0.7484, 0.608], ["B", "4c", 0.1821, 0.225, 0.752], ["B", "4c", 0.3165, 0.7231, 0.4516], ["B", "4c", 0.4304, 0.2399, 0.0945], ["O", "4c", 0.0665, 0.1811, 0.1611], ["O", "4c", 0.0976, 0.5976, 0.1191], ["O", "4c", 0.1016, 0.0932, 0.8077], ["O", "4c", 0.1779, 0.6606, 0.5354], ["O", "4c", 0.2193, 0.1753, 0.3747], ["O", "4c", 0.2441, 0.6685, 0.8481], ["O", "4c", 0.3257, 0.1752, 0.6744], ["O", "4c", 0.3944, 0.0925, 0.0641], ["O", "4c", 0.399, 0.5996, 0.3815], ["O", "4c", 0.4277, 0.6935, 0.051]], "relaxed_in": "r²SCAN", "starting_structure": "a calculated one from the Materials Project"}, "ground_state": {"method": "r²SCAN", "program": "dft", "energy_above_hull_meV_per_atom": 2, "magnetic_order": "none"}, "run_times": {"this_property": ["r²SCAN relaxation in a fixed cell for the elastic constants, 7 runs (78 atoms, 36 k-points): from 45 s (2 steps) to 4.9 min (8 steps) on 16 vCPUs (Intel Xeon), summing to 19 min."]}}